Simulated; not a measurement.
{"formula": "NaClO3", "space_group": "P2_13", "property": "the electronic and static permittivities, Born charges and optical vibrations at Γ", "method": {"name": "the dielectric response, starting from the crystal as relaxed in r²SCANh", "program": "our DFT code", "run_in": "r²SCANh", "as_run": ["Our DFT code calculated the response to a field and the vibrations at Γ by perturbation theory in r²SCANh, for the relaxed crystal. The force constants come from a coarser k-mesh than usual, and are corrected by the change that r²SCAN shows between the two."], "by_quantity": ["birefringence: r²SCANh, of the electrons alone, at long wavelengths; in size", "refractive index: r²SCANh, of the electrons alone, at long wavelengths"], "in_general": "Perturbation theory gives the electronic permittivity and, except in most magnets, the Born charges. Where it can't take the ground state's functional, another stands in. Harmonic vibrations give the ions' part. Against measurements, r²SCAN's electronic permittivity was typically 5% off (HSE06's 2%), at worst 31% high or 66% low, and the top frequency 3%. Across 120 crystals, r²SCAN's static permittivity was typically 4% off below 20, and 21% above. Our DFT code gives the electrons' response and force constants. A repeat uses VASP. Our own scripts take slopes where runs give only forces or Berry phases, impose symmetry and sum rules, find the modes, and apply Gonze and Lee's formulas."}, "notes": ["Our DFT code calculated the response to a field and the vibrations at Γ by perturbation theory in r²SCANh, for the relaxed crystal. The force constants come from a coarser k-mesh than usual, and are corrected by the change that r²SCAN shows between the two."], "values": {"electronic_permittivity": 2.28, "static_permittivity": 5.0, "refractive_index": 1.509, "birefringence": 0, "lowest_optical_vibration_at_Γ_in_cm⁻¹": 71, "highest_vibration_at_Γ_without_the_longitudinal_shift_in_cm⁻¹": 1025, "highest_vibration_at_Γ_with_the_longitudinal_shift_in_cm⁻¹": 1069}, "structure": {"cell": {"a": 6.523}, "sites": [["Na", "4a", 0.0693, 0.0693, 0.0693], ["Cl", "4a", 0.4152, 0.4152, 0.4152], ["O", "12b", 0, 0.1988, 0.4069]], "relaxed_in": "r²SCANh", "starting_structure": "a measured one from the Crystallography Open Database"}, "notes_on_the_results": {"notes": ["Electronic permittivity ε∞, with the ions held: 2.28. Well below the gap and above the vibrations, the mean gives a refractive index of 1.509.", "Born charges in e, as means over directions: Na +1.15, Cl +2.29 (principal values +1.35, +2.75 and +2.75), O −1.14 (principal values −2.02, −0.75 and −0.66).", "Static permittivity, with the ions free and the cell held: 5.01. Of the 2.73 that the ions add to the mean, 0.99 comes from the vibration at 154 cm⁻¹ (kinetic energy 46% Na and 45% O), 0.50 from that at 80 cm⁻¹ (54% O, 28% Na and 19% Cl) and 0.35 from that at 193 cm⁻¹ (57% Na, 31% O and 11% Cl). The polar vibrations' mean frequency, weighted by what each adds and taken over inverse squares, is 137 cm⁻¹.", "Optical vibrations at Γ, without the longitudinal shift, run from 71 to 1025 cm⁻¹, and number 57. The lowest one's kinetic energy is 50% O, 29% Cl and 22% Na, and the highest one's 63% O and 37% Cl. With the field that a long polar wave brings, the highest frequency in any direction is 1069 cm⁻¹."]}, "run_times": {"this_calculation": ["Our DFT code, r²SCANh DFPT Γ-point phonons with their ground state (20 atoms, 3×3×3 k-mesh): 14 min on 32 vCPUs (Intel Xeon).", "Our DFT code, r²SCAN DFPT Γ-point phonons with their ground state, 2 runs (20 atoms): 51 s (3×3×3 k-mesh) and 82 s (32 k-points) on 16 vCPUs.", "Our DFT code, r²SCANh single point (20 atoms, 3×3×3 k-mesh): 18 s on 16 vCPUs (AMD EPYC).", "Our DFT code, r²SCANh DFPT permittivity and Born charges with their ground state (20 atoms, 3×3×3 k-mesh): 73 s on 32 vCPUs (Intel Xeon).", "Together these used 8.8 vCPU-hours."]}}